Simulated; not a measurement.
{"material": "amorphous SiO₂/largely crystalline HfO₂ with an oxide layer of 50% Mo and 50% Pm", "family": "dipole layers between amorphous silica and largely crystalline hafnia", "design": {"dopant": "Mo", "codopant": "Pm", "share": 50}, "added_cations_1e14_per_cm2": {"Mo": 3.63, "Pm": 3.63}, "method": "Learned potentials made this structure. NEP89 quenched the two films, and PET-MAD relaxed them, and then, with every mass set to 25 u, melted the middle of the stack at 5000 K, held it at 3200 K for 4.5 ps, cooled it to 1400 K in 9 ps and then to 100 K, and relaxed it. r²SCAN in our DFT code at 500 eV (PAW, Γ point, dipole correction) then relaxed it for up to 12 steps, towards 0.12 eV/Å. Atoms tagged 0 stayed where the potentials put them, and those tagged 2 moved as one body. The undoped stacks' and crystalline oxides' values were calculated beforehand in our DFT code, with the same PAW files. A threshold shift is the vacuum step of a blank, which is the same stack with a layer of HfO₂, less this stack's. The learned potential is poor for open 4f shells, so it melted La in place of Pm, and only the DFT relaxation tells the two apart. There Pm is trivalent, with its 4f electrons held in the core, so their levels are left out of the gap.", "check_against_measurements": "This method missed its check: for six elements, differences between mean shifts were 0.32 V off, where 0.25 was allowed and predicting no change gives 0.44. That supports a large change's direction, and not its size. The other quantities are unchecked. No measured shift was compared for Mo. No measured shift was compared for Pm.", "limits": "There is no silicon channel, gate metal or fixed charge, and the layer was put at the interface by hand. The potentials have no explicit long-range electrostatics. PET-MAD's energies favour large dipoles more than r²SCAN's do, so it probably exaggerates differences between layers. The slab's free faces can set its gap. The melt's height is fixed by an assumed volume for each oxide, which the added thickness mostly repeats.", "note": "This is one small glass. Its step scatters from glass to glass by 0.6 to 1.2 V, depending on the layer, so only the mean of many is a prediction. A state's shares are as our DFT code divides it among the atoms, and another division would give other shares.", "caution": "Some of these results are doubtful; see the notes after them.", "zero_of_the_shifts": "The blank only adds HfO₂ to HfO₂, which should shift nothing, yet its vacuum step lies 0.26 ± 0.05 V from that of the stack with no layer, for an unknown cause. So the zero of these shifts is unsure by about that much, and those from the blank were mostly more negative than the measured ones.", "threshold_shift_of_all_cells_V": {"mean": -0.366, "standard_error": 0.074, "cells": 124, "mean_from_the_stack_with_no_layer": -0.095}, "r2SCAN": {"vacuum_step_hafnia_less_silica_eV": -1.845, "slab_gap_eV": 2.066, "highest_filled_state_shares": {"Si": 0.03, "O": 0.96, "Hf": 0.01, "Mo": 0.0, "Pm": 0.01}, "lowest_empty_state_shares": {"Si": 0.0, "O": 0.4, "Hf": 0.03, "Mo": 0.56, "Pm": 0.01}, "threshold_shift_V": -0.177, "largest_force_left_eV_per_angstrom": 0.098, "dopants": {"Mo": {"effective_coordination_number": 4.55, "oxygen_bond_angstrom": 1.832, "share_of_its_oxygens_on_Si": 0.06, "share_of_its_oxygens_on_Hf": 0.56}, "Pm": {"effective_coordination_number": 5.63, "oxygen_bond_angstrom": 2.387, "share_of_its_oxygens_on_Si": 0.33, "share_of_its_oxygens_on_Hf": 0.48}}, "Si_O_Si_bridges": 43, "oxygens_on_one_Si": 10, "O_O_bonds": 0}, "structure_from_the_learned_potentials": {"cell_angstrom": [10.5, 10.5, 30.0], "elements": "Si O O Si O O Si O O O O O O O O O O O Si Si O Si O O O O Si Si O O Si O O Si Si O Si O Si Si O O O O Si Si O O O O O O O Si Si O O O Si Si Si O O Si O O O Si O O O Si O Hf Hf O Hf O O O Hf O O Hf O O O O O O Hf Hf Hf O O O O Hf O Hf Hf O O Hf Hf O O Hf O Hf Hf O Hf O Hf O Hf O O O O O Hf O O Hf O O O Hf O O O O O O O O O O O Hf O Hf Mo Pm Pm O O O Mo O Mo O O O O O O O O O O O O O Pm Mo Pm O", "tags": "11011001011100100110111101100100010001010000011110010010001101101000101011122212211221222112121122221112122112222112111122112212112121122122111211111111111111111111111111", "positions_angstrom": [[5.259, 9.685, 11.131], [3.241, 6.797, 9.836], [6.627, 9.704, 5.511], [0.21, 4.47, 12.0], [5.22, 2.207, 15.533], [6.718, 4.893, 7.705], [4.509, 2.993, 8.418], [5.881, 2.937, 9.283], [7.6, 8.615, 7.803], [9.836, 7.52, 14.892], [7.647, 4.677, 10.249], [6.482, 9.554, 10.108], [5.556, 5.339, 5.368], [1.045, 4.351, 6.029], [4.053, 10.039, 10.081], [8.348, 3.036, 8.368], [1.243, 9.675, 5.642], [0.262, 6.064, 11.476], [0.237, 7.666, 11.804], [0.204, 8.68, 6.419], [4.752, 8.2, 11.675], [6.74, 6.285, 14.025], [8.83, 9.991, 14.311], [0.684, 8.66, 10.59], [4.457, 6.346, 7.488], [7.289, 7.858, 14.181], [4.136, 6.728, 11.176], [7.862, 9.688, 6.588], [9.864, 2.401, 6.332], [9.663, 4.394, 13.221], [4.021, 10.445, 8.528], [7.293, 3.114, 5.92], [2.915, 6.08, 5.395], [0.762, 2.351, 9.824], [3.371, 5.82, 8.55], [4.822, 3.277, 6.839], [7.117, 3.914, 8.949], [10.403, 3.403, 10.75], [1.555, 5.878, 6.284], [6.998, 6.004, 10.893], [3.652, 4.265, 8.968], [3.831, 10.454, 5.407], [1.917, 5.953, 7.866], [3.85, 1.557, 8.617], [6.113, 4.17, 6.366], [8.784, 8.407, 13.928], [7.653, 7.242, 10.086], [1.235, 8.038, 13.052], [6.399, 9.981, 16.035], [1.891, 1.73, 6.26], [5.171, 9.845, 7.546], [1.637, 3.975, 12.622], [8.015, 0.734, 7.077], [0.844, 2.901, 6.765], [0.907, 7.985, 14.683], [9.223, 9.119, 5.91], [2.683, 10.059, 7.692], [0.941, 3.118, 8.378], [0.019, 9.652, 9.466], [7.659, 8.714, 9.426], [2.395, 0.167, 6.206], [3.36, 6.288, 12.484], [7.151, 6.017, 12.47], [8.362, 2.306, 6.898], [0.339, 0.769, 9.531], [4.749, 7.971, 5.489], [0.517, 7.113, 6.027], [4.431, 6.442, 5.873], [8.951, 9.583, 9.788], [0.293, 8.938, 8.026], [5.248, 9.112, 18.931], [5.069, 9.499, 5.947], [7.142, 7.32, 16.824], [6.735, 2.229, 20.502], [9.103, 0.093, 19.028], [3.734, 9.048, 22.812], [4.851, 7.299, 23.101], [6.216, 0.296, 24.574], [2.44, 6.084, 18.143], [3.732, 5.553, 22.813], [4.849, 0.298, 23.099], [8.864, 2.213, 15.03], [0.499, 2.724, 18.55], [7.515, 9.042, 24.202], [3.734, 2.05, 22.811], [2.389, 7.229, 20.523], [8.984, 5.545, 22.813], [6.26, 2.042, 22.615], [8.659, 0.292, 24.624], [7.54, 5.19, 14.864], [1.189, 5.629, 20.535], [2.266, 9.046, 24.206], [9.193, 3.762, 18.884], [3.41, 3.8, 24.625], [7.642, 9.212, 18.524], [0.019, 5.406, 18.912], [8.659, 3.791, 24.623], [4.849, 3.801, 23.099], [8.664, 7.294, 24.63], [7.511, 2.041, 24.2], [6.573, 8.929, 20.531], [10.381, 7.29, 21.0], [2.887, 1.351, 20.245], [2.264, 2.048, 24.201], [9.224, 4.183, 15.174], [0.968, 3.799, 24.575], [8.986, 9.042, 22.812], [1.089, 8.89, 20.479], [2.247, 4.001, 20.029], [10.103, 7.294, 23.105], [10.099, 3.793, 23.1], [1.015, 9.037, 22.622], [7.514, 5.543, 24.202], [0.12, 0.38, 20.657], [3.762, 7.326, 18.962], [3.415, 7.301, 24.632], [1.129, 2.373, 20.45], [7.598, 4.17, 20.077], [5.499, 1.556, 19.105], [7.62, 0.168, 20.682], [6.262, 9.04, 22.618], [6.222, 7.294, 24.575], [1.709, 4.307, 17.6], [10.272, 3.789, 20.983], [6.218, 3.797, 24.573], [2.263, 5.549, 24.205], [4.96, 10.492, 20.991], [1.01, 2.042, 22.617], [5.174, 5.983, 18.823], [10.352, 0.663, 15.37], [6.262, 5.544, 22.617], [3.655, 0.827, 17.6], [1.012, 5.542, 22.619], [8.341, 1.971, 19.151], [2.804, 9.385, 19.353], [3.41, 0.3, 24.624], [8.983, 2.041, 22.809], [3.281, 2.432, 13.843], [0.972, 7.293, 24.58], [0.968, 0.298, 24.575], [5.29, 3.733, 21.012], [6.133, 5.567, 20.468], [7.536, 7.142, 20.193], [10.1, 0.293, 23.1], [6.153, 8.697, 17.184], [6.817, 1.019, 14.294], [3.858, 8.342, 13.991], [5.648, 0.002, 12.461], [0.534, 1.416, 13.32], [9.596, 0.424, 17.153], [2.105, 1.715, 12.615], [3.864, 0.025, 15.07], [4.055, 0.396, 19.373], [1.662, 1.558, 15.798], [5.406, 5.886, 10.625], [2.141, 7.063, 15.153], [1.002, 9.486, 15.221], [8.69, 4.537, 17.209], [2.758, 0.124, 12.594], [3.171, 3.546, 16.547], [4.495, 8.081, 16.879], [5.167, 6.381, 14.372], [0.648, 4.571, 15.931], [9.274, 8.124, 12.399], [5.045, 7.382, 20.983], [10.357, 8.908, 18.929], [2.916, 4.868, 14.367], [3.539, 1.569, 15.849], [8.996, 7.11, 18.331], [2.098, 2.09, 10.772]]}, "structure_after_r2SCAN": {"cell_angstrom": [10.5, 10.5, 30.0], "elements": "Si O O Si O O Si O O O O O O O O O O O Si Si O Si O O O O Si Si O O Si O O Si Si O Si O Si Si O O O O Si Si O O O O O O O Si Si O O O Si Si Si O O Si O O O Si O O O Si O Hf Hf O Hf O O O Hf O O Hf O O O O O O Hf Hf Hf O O O O Hf O Hf Hf O O Hf Hf O O Hf O Hf Hf O Hf O Hf O Hf O O O O O Hf O O Hf O O O Hf O O O O O O O O O O O Hf O Hf Mo Pm Pm O O O Mo O Mo O O O O O O O O O O O O O Pm Mo Pm O", "tags": "11011001011100100110111101100100010001010000011110010010001101101000101011122212211221222112121122221112122112222112111122112212112121122122111211111111111111111111111111", "positions_angstrom": [[5.298, 9.667, 11.138], [3.26, 6.778, 9.861], [6.627, 9.704, 5.511], [0.372, 4.459, 11.898], [5.483, 2.006, 15.263], [6.718, 4.893, 7.705], [4.509, 2.993, 8.418], [5.876, 2.946, 9.292], [7.6, 8.615, 7.803], [10.023, 7.447, 14.827], [7.682, 4.628, 10.252], [6.486, 9.374, 10.109], [5.556, 5.339, 5.368], [1.045, 4.351, 6.029], [4.109, 10.041, 10.076], [8.348, 3.036, 8.368], [1.243, 9.675, 5.642], [0.451, 6.003, 11.277], [0.377, 7.579, 11.688], [0.204, 8.68, 6.419], [4.729, 8.23, 11.747], [6.899, 6.167, 13.992], [9.023, 9.886, 14.141], [0.758, 8.662, 10.539], [4.457, 6.346, 7.488], [7.462, 7.743, 14.114], [4.212, 6.742, 11.168], [7.862, 9.688, 6.588], [9.864, 2.401, 6.332], [9.863, 4.495, 13.143], [4.021, 10.445, 8.528], [7.293, 3.114, 5.92], [2.915, 6.08, 5.395], [0.799, 2.321, 9.791], [3.371, 5.82, 8.55], [4.822, 3.277, 6.839], [7.117, 3.914, 8.949], [10.452, 3.343, 10.745], [1.555, 5.878, 6.284], [7.104, 6.004, 10.847], [3.652, 4.265, 8.968], [3.831, 10.454, 5.407], [1.917, 5.953, 7.866], [3.85, 1.557, 8.617], [6.113, 4.17, 6.366], [8.956, 8.288, 13.838], [7.865, 7.178, 10.04], [1.391, 7.894, 12.929], [6.701, 9.874, 15.787], [1.891, 1.73, 6.26], [5.171, 9.845, 7.546], [1.792, 3.932, 12.501], [8.015, 0.734, 7.077], [0.844, 2.901, 6.765], [1.096, 7.884, 14.552], [9.223, 9.119, 5.91], [2.683, 10.059, 7.692], [0.941, 3.118, 8.378], [0.038, 9.649, 9.458], [7.725, 8.662, 9.417], [2.395, 0.167, 6.206], [3.553, 6.188, 12.496], [7.218, 5.934, 12.419], [8.362, 2.306, 6.898], [0.353, 0.76, 9.516], [4.749, 7.971, 5.489], [0.517, 7.113, 6.027], [4.431, 6.442, 5.873], [8.971, 9.594, 9.8], [0.293, 8.938, 8.026], [5.565, 8.973, 18.648], [5.069, 9.499, 5.947], [7.438, 7.165, 16.65], [7.03, 2.036, 20.209], [9.424, -0.058, 18.782], [4.093, 8.889, 22.52], [5.211, 7.141, 22.809], [6.576, 0.138, 24.282], [2.723, 5.936, 17.896], [4.092, 5.394, 22.521], [5.208, 0.14, 22.806], [9.077, 2.138, 14.854], [0.772, 2.561, 18.288], [7.874, 8.883, 23.91], [4.093, 1.892, 22.519], [2.74, 7.085, 20.248], [9.344, 5.387, 22.521], [6.62, 1.884, 22.323], [9.018, 0.134, 24.332], [7.726, 5.054, 14.77], [1.53, 5.5, 20.24], [2.626, 8.888, 23.914], [9.494, 3.638, 18.691], [3.769, 3.641, 24.333], [7.956, 9.082, 18.248], [0.307, 5.299, 18.667], [9.018, 3.632, 24.331], [5.208, 3.642, 22.807], [9.023, 7.135, 24.338], [7.871, 1.883, 23.908], [6.895, 8.78, 20.243], [10.731, 7.132, 20.721], [3.246, 1.237, 19.98], [2.623, 1.89, 23.909], [9.435, 4.095, 15.053], [1.327, 3.64, 24.283], [9.345, 8.883, 22.52], [1.423, 8.741, 20.18], [2.548, 3.845, 19.679], [10.462, 7.135, 22.812], [10.458, 3.635, 22.808], [1.374, 8.878, 22.33], [7.873, 5.384, 23.91], [0.467, 0.222, 20.379], [4.071, 7.17, 18.651], [3.775, 7.142, 24.34], [1.465, 2.202, 20.157], [7.91, 4.0, 19.877], [5.849, 1.38, 18.763], [7.967, 0.002, 20.426], [6.622, 8.881, 22.326], [6.581, 7.135, 24.283], [2.006, 4.131, 17.391], [10.62, 3.638, 20.702], [6.577, 3.638, 24.281], [2.623, 5.39, 23.913], [5.325, 10.381, 20.705], [1.37, 1.884, 22.325], [5.448, 5.803, 18.542], [10.597, 0.581, 15.155], [6.621, 5.385, 22.325], [3.904, 0.726, 17.362], [1.371, 5.384, 22.327], [8.655, 1.828, 18.908], [3.122, 9.247, 19.08], [3.769, 0.141, 24.332], [9.343, 1.882, 22.517], [3.469, 2.396, 13.694], [1.332, 7.134, 24.288], [1.327, 0.14, 24.282], [5.591, 3.567, 20.719], [6.442, 5.4, 20.172], [7.856, 6.97, 19.865], [10.459, 0.134, 22.808], [6.479, 8.585, 16.933], [7.125, 0.901, 14.089], [4.073, 8.104, 14.071], [5.821, 0.025, 12.39], [0.666, 1.361, 13.13], [9.864, 0.319, 16.928], [2.254, 1.678, 12.468], [3.981, -0.132, 14.886], [4.371, 0.26, 19.061], [1.881, 1.473, 15.594], [5.518, 6.028, 10.526], [2.312, 6.949, 15.051], [1.223, 9.394, 15.049], [8.972, 4.534, 17.065], [2.918, 0.11, 12.436], [3.464, 3.436, 16.296], [4.794, 7.98, 16.603], [5.344, 6.244, 14.388], [0.935, 4.426, 15.712], [9.411, 7.95, 12.318], [5.396, 7.232, 20.697], [10.66, 8.734, 18.657], [3.016, 4.746, 14.241], [3.778, 1.47, 15.554], [9.29, 6.964, 18.082], [2.192, 2.08, 10.648]]}, "notes_on_the_results": {"known_limit": "Where our DFT code holds a lanthanide's 4f shell in the core, it uses pslibrary's PAW files with an added f projector. That projector was set by agreement with VASP, so a repeat in VASP isn't wholly independent. "}, "run_times": ["melt and quench of 2 cells with the learned potential PET-MAD, 64 runs (170 atoms): 2,472 to 7,018 s each on 4 vCPUs (AMD EPYC, Intel Xeon).", "r²SCAN relaxation in our DFT code, 126 runs (170 atoms): 130 to 1,284 s each on 16 vCPUs (AMD EPYC, Intel Xeon).", "HSE06 single point in our DFT code, 4 runs (170 atoms): 498 to 1,972 s each on 16 vCPUs (AMD EPYC, Intel Xeon)."]}